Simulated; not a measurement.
{"subject": "A step of wet etching: the Si–O bond of Si(OH)₂–O in the ring Si(OH)₂O(SiH₂O), attacked in water by HF₂⁻, with 3 further water molecules", "context": "The cluster is a free molecule that stands for one site of strained SiO₂, with no lattice to hold it. The etchant is met in buffered and dilute HF. Clusters and etchants are crossed systematically, so this needn't be a workable etch, and one step's rate isn't a film's etch rate.", "cluster_smiles": "O[Si:1]1(O)O[SiH2][O:2]1", "etchant_smiles": "[F-:3].F", "numbered_atoms": "1 is the centre, 2 leaves it, and 3 or an atom like it attacks. Protons on N, O, S and halogens are free to move, so the names are of the starting forms.", "total_charge": -1, "method": {"search": "A learned potential (OrbMol-v2), with a correction for the solvent that we fitted to DFT, searched at random for the complexes, intermediates and saddles, with protons passing directly or by way of the other molecules. It kept only paths on which the named etchant breaks the named bond, though a water may bind the centre too, and which leave the cluster's other bonds whole. So an attack by another of the molecules, on another bond or on a capping group may be faster. Most of that search ran on a quicker network that we taught to copy the potential, which then refined the lowest. All structures are closed shells, so no path by way of radicals, or of the solid's own electrons and holes, was searched.", "structures_and_vibrations": "B3LYP-D4 in PySCF, in a C-PCM continuum of water with SMD's radii (but at least 2 Å for metals), then converged the lowest candidates, followed each saddle downhill to both its ends by relaxations in short steps, and gave the vibrations, by differences of its forces. Its basis is def2-SVP on H to F, and def2-TZVP on heavier atoms without the main groups' f functions, with diffuse functions on N, chalcogens and halogens. Every structure, vibration and energy here is from DFT or beyond. ", "energies": "Final energies are single points by PySCF, in the def2-TZVPD basis with density fitting, in SMD's continuum of water at 25 °C, with SMD18's radii for Br and I and at least 2 Å for each metal. Elements past Kr have def2's scalar-relativistic core potentials, and there is no other relativity, no spin–orbit coupling and no counterpoise correction. The second continuum is C-PCM, with 1.2 times the van der Waals radii (1.32 Å for H, and at least 2.4 Å for metals) and no surface tensions. The values in a vacuum are on the same structures. There most ions with two or more negative charges don't bind their last electrons, which only the basis holds in. CCSD(T) is a composite estimate of its basis limit in a vacuum, with ωB97M-V's solvation energy added: Hartree–Fock in quadruple zeta, MP2's correlation extrapolated from triple and quadruple zeta (both by PySCF), and Psi4's DLPNO-CCSD(T) less its local MP2 in triple zeta, with its normal cut-offs, but for a tight one on pairs and looser ones on triples. The bases are jun-cc-pV(n+d)Z for H, B to F and Al to Cl, cc-pwCVnZ for the d block, and aug-cc-pwCVnZ less its highest diffuse shell for the heavier p block, with core potentials from Cu on. The d block's outer cores and the heavier p block's d shells are correlated, and other cores are frozen. On 14 small reactions of ours, the local approximation was 0.014 eV (0.6% of their mean size) from canonical CCSD(T) on average, and at most 0.04 eV (3%), and bound every complex a little too weakly.", "charges_and_bond_orders": "Charges, Wiberg's bond orders (both in intrinsic atomic orbitals) and frontier levels are ωB97M-V's in SMD. Atoms are numbered by their lines in that point's own structure, and angles are in degrees.", "free_energies": "A free energy adds to each method's energy the zero-point and thermal terms of a rigid rotor and harmonic oscillator, with Grimme's free-rotor entropy for soft modes, at 1 mol/L. Each state is the lowest arrangement that was found for it, with no symmetry number or entropy of conformers, so values are for one bond. Changes of conformer and of hydrogen bonds, the moves of protons away from an intermediate's centre or within the reactants' and products' complexes, and a metal's uptake of water are all taken to be fast.", "barriers_and_rates": "The barrier is the largest rise in free energy along the path, from the separate reactants, their complex, or any intermediate that is reached before that rise's top. B3LYP-D4, with estimated thermal terms, judges which minima off the path are so reached. But where such a minimum seemed deep enough to raise the barrier, and its way in lay within about 30 kJ/mol of that top, ωB97M-V at 25 °C settles it for all methods. Every method's barrier is along the path that is lowest by ωB97M-V, which needn't be its own lowest. Rates are Eyring's, with no tunnelling or recrossing. The continuum is that of pure water at 25 °C at every temperature, which is a rough stand-in for a hot or concentrated bath, and its own entropy is counted in the energy. Bringing molecules together costs a gas's entropy here, so a barrier from the separate reactants probably grows too fast with temperature, by roughly 15 kJ/mol in 100 K, and these rates give no reliable activation energy."}, "known_errors": "These calculations missed their check against measurements, in every method. On 31 measured rates of molecules in water, ωB97M-V's barriers are 13 kJ/mol (17%) off on average, which is over a hundredfold in rate. It orders 49 of 53 clearly different pairs of molecules' rates rightly, but its differences are about as far off as the measured ones are large. Against 19 etch rates of Si, Ge and their compounds, each taken as one site's barrier, it's 27 kJ/mol (30%) off, and orders only 16 of 21 clear pairs rightly, so it doesn't predict selectivities. Its 22 activation energies are 30 kJ/mol (51%) too low on average. No molecule tested an oxidation, fluoride's attack on Si, or any bond of Si or Ge but Si–O, and nothing tested HfO₂, ZrO₂, a low-k film or any III–V compound but AlN. For Si–O bonds, ωB97M-V's barriers are 13 kJ/mol (19%) too high on average for four methylsiloxanes with H₃O⁺ and OH⁻, but 30 (30%) too low against six etch rates of silica. In our own tests, three new searches in place of the one, with an earlier and less thorough way of following them up, moved 102 barriers by 4 kJ/mol (6%) on average, 13 of them by over 10, and by at most 26. Converging and vibrating the structures again in a triple-zeta basis on every atom moved 21 smaller cases' barriers by 1.2 kJ/mol (1.4%) on average, and by at most 4. The forces leave out the grid's response. Adding it, on a finer grid, moved 34 structures' free energies by 0.3 kJ/mol on average (0.4% of a typical barrier), and by at most 3.", "separate_reactants": {"about": "The zero of every level is the cluster alone at 1 mol/L, and the etchant together with its waters at 1 mol/L, each in the continuum. The etchant's waters are arranged as in a further search, for forms with fewer hydrogen bonds, whose softer vibrations lower the free energy. ", "cluster": {"centre": "Si2", "centre's_charge": 1.96, "centre's_neighbours": [{"atoms": "Si2–O6", "group": "O(Si), which leaves", "length_ang": 1.675, "bond_order": 0.67, "charge": -1.05, "hydrogen_bonds_accepted": 0}, {"atoms": "Si2–O1", "group": "OH", "length_ang": 1.617, "bond_order": 0.8, "charge": -0.89, "hydrogen_bonds_accepted": 0, "angle_from_the_leaving_atom": 117}, {"atoms": "Si2–O3", "group": "OH", "length_ang": 1.615, "bond_order": 0.79, "charge": -0.9, "hydrogen_bonds_accepted": 0, "angle_from_the_leaving_atom": 112}, {"atoms": "Si2–O4", "group": "O(Si)", "length_ang": 1.676, "bond_order": 0.67, "charge": -1.05, "hydrogen_bonds_accepted": 0, "angle_from_the_leaving_atom": 89}], "highest_filled_eV": -11.445, "lowest_empty_eV": 0.662}, "etchant_with_its_waters": {"molecules": "HF₂⁻ + 3 H₂O", "highest_filled_eV": -11.33, "imaginary_modes_counted_as_real_per_cm": ["52i"]}}, "mechanism": "associative: the centre takes a new group, and the bond breaks afterwards", "lowest_path_found": [{"point": "the reactants' complex", "molecules": "Si₂H₄O₄ + HF₂⁻ + 3 H₂O", "free_energy_at_25_C_kJ_per_mol": {"ωB97M-V": 18.5, "PBE0-D3(BJ)": 10.4, "r²SCAN-D4": 5.7, "LC-ωPBE-D3(BJ)": 22.7, "CCSD(T)": 24.3, "ωB97M-V in C-PCM": 9.1}, "energy_without_thermal_terms_by_ωB97M-V_kJ_per_mol": -61.0, "centre": "Si2", "centre's_charge": 1.92, "centre's_neighbours": [{"atoms": "Si2–O6", "group": "O(Si), which leaves", "length_ang": 1.674, "bond_order": 0.68, "charge": -1.05, "hydrogen_bonds_accepted": 0}, {"atoms": "Si2–O1", "group": "OH", "length_ang": 1.61, "bond_order": 0.82, "charge": -0.93, "hydrogen_bonds_accepted": 0, "angle_from_the_leaving_atom": 112}, {"atoms": "Si2–O3", "group": "OH", "length_ang": 1.608, "bond_order": 0.83, "charge": -0.93, "hydrogen_bonds_accepted": 0, "angle_from_the_leaving_atom": 113}, {"atoms": "Si2–O4", "group": "O(Si)", "length_ang": 1.699, "bond_order": 0.61, "charge": -1.04, "hydrogen_bonds_accepted": 1, "angle_from_the_leaving_atom": 88}]}, {"point": "saddle 1", "what": "Between the two ends of its descents, Si2–F8 forms and H20 moves from F8 to F7.", "unstable_mode_per_cm": "143i", "that_mode_mostly_changes": ["Si2–F8"], "free_energy_at_25_C_kJ_per_mol": {"ωB97M-V": 28.7, "PBE0-D3(BJ)": 28.2, "r²SCAN-D4": 17.7, "LC-ωPBE-D3(BJ)": 36.5, "CCSD(T)": 38.8, "ωB97M-V in C-PCM": 25.3}, "energy_without_thermal_terms_by_ωB97M-V_kJ_per_mol": -50.5, "centre": "Si2", "centre's_charge": 1.9, "centre's_neighbours": [{"atoms": "Si2–O6", "group": "O(Si), which leaves", "length_ang": 1.719, "bond_order": 0.6, "charge": -1.06, "hydrogen_bonds_accepted": 0}, {"atoms": "Si2–O1", "group": "OH", "length_ang": 1.613, "bond_order": 0.81, "charge": -0.93, "hydrogen_bonds_accepted": 0, "angle_from_the_leaving_atom": 107}, {"atoms": "Si2–O3", "group": "OH", "length_ang": 1.633, "bond_order": 0.77, "charge": -0.9, "hydrogen_bonds_accepted": 0, "angle_from_the_leaving_atom": 101}, {"atoms": "Si2–O4", "group": "O(Si)", "length_ang": 1.696, "bond_order": 0.64, "charge": -1.02, "hydrogen_bonds_accepted": 1, "angle_from_the_leaving_atom": 86}, {"atoms": "Si2–F8", "group": "F", "length_ang": 2.357, "bond_order": 0.15, "charge": -0.6, "hydrogen_bonds_accepted": 1, "angle_from_the_leaving_atom": 166}], "other_changing_bonds": [{"atoms": "F7–H20", "length_ang": 1.136, "bond_order": 0.41}, {"atoms": "F8–H20", "length_ang": 1.149, "bond_order": 0.4}]}, {"point": "intermediate 1", "what": "an adduct", "molecules": "Si₂H₄O₄F⁻ + HF + 3 H₂O", "free_energy_at_25_C_kJ_per_mol": {"ωB97M-V": -24.5, "PBE0-D3(BJ)": -24.2, "r²SCAN-D4": -31.8, "LC-ωPBE-D3(BJ)": -18.3, "CCSD(T)": -23.4, "ωB97M-V in C-PCM": -30.1}, "energy_without_thermal_terms_by_ωB97M-V_kJ_per_mol": -101.6, "centre": "Si2", "centre's_charge": 1.92, "centre's_neighbours": [{"atoms": "Si2–O6", "group": "O(Si), which leaves", "length_ang": 1.998, "bond_order": 0.35, "charge": -0.99, "hydrogen_bonds_accepted": 1}, {"atoms": "Si2–O1", "group": "OH", "length_ang": 1.664, "bond_order": 0.7, "charge": -0.88, "hydrogen_bonds_accepted": 1, "angle_from_the_leaving_atom": 89}, {"atoms": "Si2–O3", "group": "OH", "length_ang": 1.664, "bond_order": 0.7, "charge": -0.89, "hydrogen_bonds_accepted": 1, "angle_from_the_leaving_atom": 90}, {"atoms": "Si2–O4", "group": "O(Si)", "length_ang": 1.687, "bond_order": 0.67, "charge": -1.04, "hydrogen_bonds_accepted": 0, "angle_from_the_leaving_atom": 79}, {"atoms": "Si2–F7", "group": "F", "length_ang": 1.656, "bond_order": 0.55, "charge": -0.63, "hydrogen_bonds_accepted": 0, "angle_from_the_leaving_atom": 174}]}, {"point": "saddle 2", "what": "Between the two ends of its descents, Si2–O6 breaks and H16 moves from F8 to O6.", "unstable_mode_per_cm": "88i", "that_mode_mostly_changes": ["Si2–O6"], "free_energy_at_25_C_kJ_per_mol": {"ωB97M-V": -23.3, "PBE0-D3(BJ)": -22.9, "r²SCAN-D4": -31.0, "LC-ωPBE-D3(BJ)": -16.7, "CCSD(T)": -21.7, "ωB97M-V in C-PCM": -28.9}, "energy_without_thermal_terms_by_ωB97M-V_kJ_per_mol": -100.4, "centre": "Si2", "centre's_charge": 1.93, "centre's_neighbours": [{"atoms": "Si2–O6", "group": "O(Si), which leaves", "length_ang": 2.073, "bond_order": 0.31, "charge": -0.99, "hydrogen_bonds_accepted": 1}, {"atoms": "Si2–O1", "group": "OH", "length_ang": 1.659, "bond_order": 0.7, "charge": -0.88, "hydrogen_bonds_accepted": 1, "angle_from_the_leaving_atom": 88}, {"atoms": "Si2–O3", "group": "OH", "length_ang": 1.659, "bond_order": 0.71, "charge": -0.89, "hydrogen_bonds_accepted": 1, "angle_from_the_leaving_atom": 89}, {"atoms": "Si2–O4", "group": "O(Si)", "length_ang": 1.677, "bond_order": 0.69, "charge": -1.04, "hydrogen_bonds_accepted": 0, "angle_from_the_leaving_atom": 78}, {"atoms": "Si2–F7", "group": "F", "length_ang": 1.648, "bond_order": 0.56, "charge": -0.62, "hydrogen_bonds_accepted": 0, "angle_from_the_leaving_atom": 174}], "other_changing_bonds": [{"atoms": "O6–H16", "length_ang": 1.294, "bond_order": 0.34}, {"atoms": "F8–H16", "length_ang": 1.065, "bond_order": 0.48}]}, {"point": "the products' complex", "molecules": "Si₂H₅O₄F + F⁻ + 3 H₂O", "free_energy_at_25_C_kJ_per_mol": {"ωB97M-V": -90.3, "PBE0-D3(BJ)": -95.3, "r²SCAN-D4": -106.6, "LC-ωPBE-D3(BJ)": -84.8, "CCSD(T)": -89.2, "ωB97M-V in C-PCM": -98.8}, "energy_without_thermal_terms_by_ωB97M-V_kJ_per_mol": -172.8, "centre": "Si2", "centre's_charge": 1.99, "centre's_neighbours": [{"atoms": "Si2–O6", "group": "OH(Si), which leaves", "length_ang": 3.975, "bond_order": 0, "charge": -0.92, "hydrogen_bonds_accepted": 1}, {"atoms": "Si2–O1", "group": "OH", "length_ang": 1.608, "bond_order": 0.82, "charge": -0.96, "hydrogen_bonds_accepted": 0}, {"atoms": "Si2–O3", "group": "OH", "length_ang": 1.62, "bond_order": 0.79, "charge": -0.95, "hydrogen_bonds_accepted": 0}, {"atoms": "Si2–O4", "group": "O(Si)", "length_ang": 1.622, "bond_order": 0.71, "charge": -1.03, "hydrogen_bonds_accepted": 0}, {"atoms": "Si2–F7", "group": "F", "length_ang": 1.613, "bond_order": 0.61, "charge": -0.59, "hydrogen_bonds_accepted": 0}]}], "barrier": {"at_25_C_kJ_per_mol": {"ωB97M-V": 28.7, "PBE0-D3(BJ)": 28.2, "r²SCAN-D4": 17.7, "LC-ωPBE-D3(BJ)": 36.5, "CCSD(T)": 38.8, "ωB97M-V in C-PCM": 25.3}, "range_over_the_methods_kJ_per_mol": 21.1, "that_range_as_percent_of_ωB97M-V's_barrier": 74, "by_ωB97M-V_it_runs": "from the separate reactants to saddle 1", "its_parts_by_ωB97M-V_kJ_per_mol": {"energy_in_a_vacuum": -116.8, "the_continuum": 66.3, "zero_point_energy": 13.3, "thermal_enthalpy": -8.7, "minus_T_times_entropy": 74.5}, "the_same_rise_by_the_structures'_B3LYP-D4_kJ_per_mol": 27.1}, "rates": [{"celsius": 25, "barrier_by_ωB97M-V_kJ_per_mol": 28.7, "log10_of_the_rate_per_second_with_1_mol_per_L_of_etchant": {"ωB97M-V": 7.8, "PBE0-D3(BJ)": 7.9, "r²SCAN-D4": 9.7, "LC-ωPBE-D3(BJ)": 6.4, "CCSD(T)": 6.0, "ωB97M-V in C-PCM": 8.4}, "log10_of_the_dilute_rate_constant_from_the_separate_reactants_by_ωB97M-V_L_per_mol_s": 7.8}, {"celsius": 80, "barrier_by_ωB97M-V_kJ_per_mol": 41.5, "log10_of_the_rate_per_second_with_1_mol_per_L_of_etchant": {"ωB97M-V": 6.7, "PBE0-D3(BJ)": 6.8, "r²SCAN-D4": 8.4, "LC-ωPBE-D3(BJ)": 5.6, "CCSD(T)": 5.2, "ωB97M-V in C-PCM": 7.2}}], "net_reaction": {"about": "That bond's reaction with the neutral reagent, between separate molecules in the continuum with no explicit water, each at 1 mol/L but for water, which is pure. Against eight measured equilibria, ωB97M-V's net reactions are 28 kJ/mol (109%) too favourable for the four in which HF replaces a borate's OH, and 6 (47%) off on average for the rest. Against the NBS tables (Wagman et al., J. Phys. Chem. Ref. Data 11, Suppl. 2, 1982), ωB97M-V in SMD hydrates a lone HF 14 kJ/mol (43%) too weakly, and a water 4 kJ/mol (16%) too strongly, which by itself makes the side with HF too high.", "smiles": "F + O[Si]1(O)O[SiH2]O1 >> O[SiH2]O[Si](O)(O)F", "free_energy_at_25_C_kJ_per_mol": {"ωB97M-V": -117.2, "PBE0-D3(BJ)": -114.9, "r²SCAN-D4": -122.8, "LC-ωPBE-D3(BJ)": -114.6, "CCSD(T)": -118.9, "ωB97M-V in C-PCM": -117.9}, "energy_without_thermal_terms_by_ωB97M-V_kJ_per_mol": -151.2}, "starts_in_the_search": 8504, "series": ["Si(OH)₂ in a ring of O and SiH₂, in which what changes is the ring's size", "Si(OH)₂–O in the ring Si(OH)₂O(SiH₂O) with each etchant"], "structures_ang": {"the separate cluster": ["O -1.271 0.825 1.403", "Si -0.154 -0.084 0.666", "O 0.462 -1.103 1.757", "O 0.996 0.753 -0.220", "Si 0.536 -0.027 -1.648", "O -0.622 -0.862 -0.741", "H -1.728 1.535 0.924", "H 0.247 -1.018 2.699", "H -0.051 0.883 -2.644", "H 1.585 -0.902 -2.197"], "the reactants' complex": ["O 0.362 2.141 0.328", "Si -1.066 1.404 0.236", "O -1.413 0.460 1.491", "O -1.330 0.653 -1.265", "Si -2.571 1.731 -1.636", "O -2.304 2.467 -0.140", "F 2.944 -0.267 -0.765", "F 2.348 0.779 1.218", "O 0.268 -2.905 0.561", "O 0.587 -1.379 -1.696", "O 0.611 -0.916 2.419", "H 1.152 1.663 0.720", "H -0.666 -0.068 1.923", "H -3.892 1.090 -1.740", "H -2.264 2.608 -2.777", "H 1.419 -0.923 -1.449", "H 0.940 -3.602 0.521", "H 0.373 -2.397 -0.284", "H -0.104 -0.685 -1.672", "H 2.700 0.201 0.134", "H 1.349 -0.366 2.069", "H 0.558 -1.690 1.803"], "saddle 1": ["O -0.520 0.624 1.916", "Si -0.457 1.656 0.679", "O 0.155 3.131 1.015", "O -0.319 1.026 -0.890", "Si -1.923 1.398 -1.262", "O -2.078 2.047 0.263", "F 2.664 -0.920 0.506", "F 1.857 1.210 0.687", "O -0.881 -2.722 -0.585", "O 1.082 -1.190 -1.766", "O 0.391 -1.842 1.725", "H -0.166 -0.314 1.847", "H 1.096 3.130 1.253", "H -2.743 0.194 -1.499", "H -2.049 2.377 -2.357", "H 1.764 -1.252 -1.067", "H -0.209 -2.218 -1.110", "H -1.713 -2.245 -0.726", "H 0.619 -0.351 -1.541", "H 2.278 0.144 0.599", "H 1.277 -1.665 1.342", "H -0.124 -2.219 0.972"], "intermediate 1": ["O 0.256 -0.063 -1.542", "Si -0.897 0.806 -0.715", "O -1.431 0.214 0.745", "O -1.240 2.397 -1.163", "Si -0.022 3.215 -0.365", "O 0.557 1.799 0.229", "F -2.149 0.128 -1.562", "F 2.024 0.918 1.867", "O -0.824 -2.559 0.981", "O -0.060 -2.809 -1.697", "O 1.716 -1.865 2.000", "H 1.169 0.135 -1.286", "H -0.931 0.530 1.512", "H -0.544 4.148 0.656", "H 0.888 3.914 -1.296", "H 1.386 1.337 1.147", "H -0.605 -2.762 0.043", "H -1.172 -1.644 0.942", "H 0.052 -1.832 -1.754", "H -0.775 -3.016 -2.317", "H 1.774 -0.892 1.929", "H 0.828 -2.099 1.649"], "saddle 2": ["O 0.258 -0.081 -1.554", "Si -0.986 0.739 -0.824", "O -1.548 0.171 0.629", "O -1.335 2.311 -1.292", "Si -0.196 3.197 -0.448", "O 0.436 1.839 0.209", "F -2.159 0.001 -1.716", "F 1.754 1.074 2.009", "O -0.803 -2.570 0.977", "O 0.015 -2.848 -1.692", "O 1.674 -1.712 2.035", "H 1.139 0.165 -1.236", "H -1.096 0.530 1.407", "H -0.823 4.124 0.518", "H 0.711 3.929 -1.357", "H 1.168 1.451 1.203", "H -0.532 -2.786 0.056", "H -1.200 -1.679 0.897", "H 0.896 -3.243 -1.771", "H 0.167 -1.877 -1.738", "H 1.655 -0.735 2.007", "H 0.804 -2.000 1.679"], "the products' complex": ["O 0.978 1.916 -1.079", "Si 0.407 2.053 0.418", "O -1.155 2.462 0.534", "O 0.770 0.760 1.327", "Si 0.381 -0.643 2.081", "O 0.286 -1.877 1.002", "F 1.184 3.302 1.081", "F 0.950 -0.245 -2.304", "O -2.903 0.823 -0.590", "O 2.176 -1.999 -0.847", "O -1.284 -1.208 -1.299", "H 0.974 1.024 -1.581", "H -1.844 1.860 0.125", "H 1.444 -0.886 3.081", "H -0.951 -0.536 2.710", "H 1.055 -1.992 0.365", "H -2.336 0.047 -0.859", "H -3.533 0.467 0.055", "H 1.776 -1.306 -1.449", "H 3.026 -1.634 -0.559", "H -0.484 -0.833 -1.753", "H -0.916 -1.554 -0.460"]}, "run_times": ["search by a learned potential (OrbMol-v2) plus a model of solvation, 3 runs (12 to 22 atoms): 95 to 1,501 s each on 16 vCPUs (AMD EPYC).", "convergence of saddles, with the descents to their ends, by B3LYP-D4 in C-PCM water, in PySCF, 2 runs (22 atoms): 671 to 718 s each on 8 vCPUs (AMD EPYC, Intel Xeon).", "relaxation of the lowest candidates by B3LYP-D4 in C-PCM water, in PySCF, 3 runs (22 atoms): 272 to 326 s each on 8 vCPUs (AMD EPYC).", "vibrations by B3LYP-D4 in C-PCM water, in PySCF, 5 runs (22 atoms): 408 to 570 s each on 16 vCPUs (AMD EPYC).", "search by a learned potential (OrbMol-v2) plus a model of solvation, 2 runs (2 to 10 atoms): 11 to 257 s each on 4 vCPUs (AMD EPYC).", "relaxation of the lowest candidates by B3LYP-D4 in C-PCM water, in PySCF, 4 runs (2 to 12 atoms): 12 to 296 s each on 4 vCPUs (AMD EPYC, Intel Xeon).", "vibrations by B3LYP-D4 in C-PCM water, in PySCF, 4 runs (2 to 12 atoms): 7 to 317 s each on 4 vCPUs (AMD EPYC, Intel Xeon).", "def2-TZVPD single points in PySCF, in four functionals in SMD water, and in ωB97M-V also in C-PCM and a vacuum, 9 runs (2 to 22 atoms): 11 to 718 s each on 4 vCPUs (AMD EPYC, Intel Xeon)."]}